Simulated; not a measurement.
{"formula": "Y2SiO5", "space_group": "P2_1/c", "property": "point defect", "of": {"defect": "Cl on O's site", "site": ["O", "4e", 0.1139, 0.119, 0.94]}, "method": {"name": "r²SCAN supercell at one k-point, searched from several starting structures in PBEsol, corrected for its size, and set against HSE06's band edges", "program": "VASP 6.6.1, with our DFT code for the band edges and the permittivity, and pydefect 0.10.1 for the correction", "known_error": "Twenty donors' levels were 0.15 eV from measured ones on average, but the seven deeper than 0.1 eV were 0.4 off and the worst 1.4; formation energies were 0.5 eV off for Schottky and Frenkel pairs, nearly all in halides, and a like calculation of neutral oxygen vacancies was 0.8 eV off."}, "notes": ["The remaining notes are on the crystal's structure and ground state.", "The gap in r²SCAN is typically 20 to 30% too narrow, by our tests."], "caution": "Some of these results are doubtful; see the notes after them.", "structure": {"cell": {"a": 9.051, "b": 6.872, "c": 6.689, "beta": 106.13}, "sites": [["Y", "4e", 0.0268, 0.1253, 0.2325], ["Y", "4e", 0.3763, 0.1394, 0.0621], ["Si", "4e", 0.2995, 0.5884, 0.0277], ["O", "4e", 0.1153, 0.6352, 0.9922], ["O", "4e", 0.1139, 0.119, 0.94], ["O", "4e", 0.292, 0.0713, 0.3404], ["O", "4e", 0.3747, 0.0487, 0.728], ["O", "4e", 0.3961, 0.7188, 0.5216]], "relaxed_in": "r²SCAN", "starting_structure": "a calculated one from the Open Quantum Materials Database"}, "values": {"host_band_gap_eV": 6.52, "stable_charges": [1, 0, -1], "further_charges_may_be_stable": true, "transition_levels": [{"charges": "+1/0", "above_valence_band_eV": 5.52, "below_conduction_band_eV": 1.0, "kind": "electron localised at the defect"}, {"charges": "0/-1", "above_valence_band_eV": null, "below_conduction_band_eV": null}], "formation_energy_with_fermi_level_at_valence_band_top_eV": {"+1": -1.93, "0": 3.6, "-1": 9.48}, "formation_energy_with_fermi_level_in_mid_gap_eV": 1.33, "growth_for_these_energies": {"favours_the_defect": "most", "chemical_potentials_from_elements_at_0_K_eV": {"Cl": -2.99, "O": -4.83}, "in_equilibrium_with": ["elemental Si", "solid YOCl from the Materials Project", "solid Y₃Si₂O₈Cl from the Materials Project"]}, "unpaired_electrons": {"+1": 0, "0": 1, "-1": 0}, "capture_of_a_carrier": {"charge_before": 0, "captures": "hole", "zero_phonon_line_eV": 5.52, "relaxation_energy_eV": 1.12, "mean_phonon_energy_meV": 56, "huang_rhys_factor": 19.9, "classical_barrier_to_nonradiative_capture_eV": 4.31, "emission_peak_if_radiative_eV": 4.4, "emission_width_at_300_K_eV": 0.66}}, "ground_state": {"method": "r²SCAN", "program": "our DFT code", "energy_above_hull_meV_per_atom": 12, "magnetic_order": "none"}, "notes_on_the_results": {"notes": ["Charges from +1 to −3 were calculated, in a supercell of 64 atoms whose images lie 9.6 Å apart. There, at one mean-value k-point, away from Γ, VASP relaxed 21 defect structures with PBEsol, and then, with r²SCAN, the best at each charge that the defect held. A relaxation stops, often at its first step in the second functional, once it is predicted to gain under 4 meV more in the first or 8 meV in the second, and that gain is counted. One that runs out of steps may have up to 50 meV left. The size correction (after Kumagai and Oba) uses a static permittivity of 12.0 to 13.8 by axis. Of three sites it is on the one that is lowest at a charge of +1, by 0.66 and 0.67 eV in PBEsol. Its other charges were started only there, and on another site its levels may differ. Of the five sites that O has, only three were calculated.", "Aligned by the mean electrostatic potential, HSE06's valence-band top lies 0.80 eV below r²SCAN's, and its conduction-band bottom 0.31 eV above r²SCAN's, whose gap is 5.41 eV with the supercell's settings. Unless it is said below, a deep level stays put while those edges move, so its depth changes by that edge's shift.", "At the level (+1/0) the electron is localised on a pair of Y that were 3.46 Å apart. Its energy is taken from the orbital that it fills, in the distorted cell with that orbital empty, since r²SCAN would spread it out, and moves with the conduction-band bottom from r²SCAN to HSE06. The level (0/−1) isn't settled, since if the localised electron comes out too deep, it comes out too near the conduction band. The crossing (+1/−1) doesn't depend on that, and lies 5.71 eV above the valence-band top.", "At a charge of +1, it has 4 Y at 2.52 to 2.69 Å and 5 O at 2.70 to 3.03 Å, where O had 4 Y at 2.23 to 2.30 Å and 4 O at 2.73 to 2.91 Å, and lies 0.3 Å off the site. At a charge of −1, it has 4 Y at 2.55 to 2.72 Å and 3 O at 2.72 to 2.87 Å, where O had 4 Y at 2.23 to 2.30 Å and 2 O at 2.73 to 2.86 Å, and lies 0.3 Å off the site, and one O atom has moved 1.2 Å away from the defect's site. At a charge of −2, with one unpaired electron and 55% of the atoms' spin on three Y, it has 4 Y at 2.56 to 2.72 Å and 4 O at 2.73 to 3.11 Å, where O had 4 Y at 2.23 to 2.30 Å and 3 O at 2.73 to 2.91 Å, and lies 0.3 Å off the site, and one O atom has moved 1.4 Å away from the defect's site. At a charge of 0 the defect has the localised electron. It is shared by two Y, which close from 3.46 to 3.27 Å and hold 56% and 22% of its orbital.", "At a charge of 0 the defect can capture a hole from the valence-band top, which frees 5.52 eV. The atoms then move, by 2.8 amu^½ Å in mass-weighted distance, and give 1.12 eV to phonons, so the emission peaks at 4.40 eV. Of that relaxation, 0.39 eV is the correction for the cell's size, mostly for the ions' polarisation beyond it. The motion and its forces are only those within the cell. By the forces that set off that motion, the phonons' mean energy is 56 meV, and so the Huang–Rhys factor is 20. That makes the band 0.59 eV wide at half its height in the cold, and 0.66 eV at 300 K. The two states' parabolas cross 4.3 eV up, which is the classical barrier to capture without light. Any error in HSE06's gap passes into these energies. Stiff modes rule the phonons' mean energy, so the Huang–Rhys factor is a lower bound. The hole is taken from its band's edge, though by this method it first traps itself in this crystal, by 0.96 eV, which would lower the zero-phonon line by as much. In our tests in GaN, this method's emission peaks were 0.15 to 0.9 eV too low.", "A charge more negative than −1 would be unusual for this defect, and isn't counted. Its last electrons may be trapped on the host's atoms beside it. By this method an electron also traps itself in the perfect crystal, by 0.55 eV, so no more than the rest of its depth binds it to the defect. Whether a charge more negative than −1 is stable isn't known, since that turns on an energy that this method can't give.", "These numbers aren't settled, and are only for information. With the Fermi level at the valence-band top, the formation energy came out at 15.52 eV at a charge of −2 and 22.52 eV at −3. Counted from the valence-band top, the runs put the level (0/−1) at 5.89 eV and the level (−1/−2) at 6.04 eV.", "Cl₂ and O₂ are taken as no richer than at 1000 K and 1 bar, and all else is at 0 K. With the Fermi level less than 1.93 eV above the valence-band top its energy is below zero, so it would form until it had pushed the Fermi level back.", "The charge 0 is stable by only 0.18 eV, which is within this method's error, so it may not be stable at all. Only the nearest neighbours are listed, so longer bonds may be left out. HSE06 often makes so wide a gap too narrow, by a few tenths of an eV or, in the widest, by over 2 eV, so levels may lie further from one edge or both than is given, and one just inside the true gap may be missed. The edges' error also passes into the formation energies of charged states, and of those with a shallow or localised carrier.", "The remaining notes are on the crystal's structure and ground state.", "The crystal lies 12 meV per atom above another structure of this formula, a measured one (COD 1542007) in space group C2/c."]}, "run_times": {"this_property": ["Our DFT code, r²SCAN single point (32 atoms, 24 k-points): 12 s on 4 vCPUs (AMD EPYC).", "Our DFT code, HSE06 single point with band energies (32 atoms, 18 k-points, bands at 2 k-points): 91 s on 16 vCPUs (AMD EPYC).", "Our DFT code, r²SCAN single point with band energies (32 atoms, 54 k-points, bands at 4 k-points): 13 s on 16 vCPUs (AMD EPYC).", "Our DFT code, r²SCAN DFPT Γ-point phonons, permittivity and Born charges with their ground state (32 atoms, 24 k-points, further k-points of its own for the field's response): 72 s on 16 vCPUs (AMD EPYC).", "pydefect, finite-size charge corrections, 30 runs: 2 to 4 s each on 4 vCPUs, summing to 74 s.", "Its runs, timed or not, include those on the perfect crystal, and any on an element, but not those behind its hull of competing phases."]}}